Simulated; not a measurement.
{"material": "amorphous SiO₂/largely crystalline HfO₂ with an oxide layer of 75% Yb and 25% Be", "family": "dipole layers between amorphous silica and largely crystalline hafnia", "design": {"dopant": "Be", "codopant": "Yb", "share": 75}, "added_cations_1e14_per_cm2": {"Be": 1.81, "Yb": 5.44}, "method": "Learned potentials made this structure. NEP89 quenched the two films, and PET-MAD relaxed them, and then, with every mass set to 25 u, melted the middle of the stack at 5000 K, held it at 3200 K for 4.5 ps, cooled it to 1400 K in 9 ps and then to 100 K, and relaxed it. r²SCAN in VASP at 420 eV (PAW, Γ point, dipole correction) then relaxed it for up to 12 steps, towards 0.12 eV/Å. Atoms tagged 0 stayed where the potentials put them, and those tagged 2 moved as one body. A threshold shift is the vacuum step of a blank, which is the same stack with a layer of HfO₂, less this stack's. The learned potential is poor for open 4f shells, so it melted Lu in place of Yb, and only the DFT relaxation tells the two apart. There Yb is trivalent, with its 4f electrons held in the core, so their levels are left out of the gap. Our DFT code has no PAW file of Eu, Gd or Yb with 4f in the core, so VASP calculated these cells. The undoped ones are our DFT code's.", "check_against_measurements": "This method missed its check: for six elements, differences between mean shifts were 0.32 V off, where 0.25 was allowed and predicting no change gives 0.44. That supports a large change's direction, and not its size. The other quantities are unchecked. No measured shift was compared for Be. No measured shift was compared for Yb.", "limits": "There is no silicon channel, gate metal or fixed charge, and the layer was put at the interface by hand. The potentials have no explicit long-range electrostatics. PET-MAD's energies favour large dipoles more than r²SCAN's do, so it probably exaggerates differences between layers. The slab's free faces can set its gap. The melt's height is fixed by an assumed volume for each oxide, which the added thickness mostly repeats.", "note": "This is one small glass. Its step scatters from glass to glass by 0.6 to 1.2 V, depending on the layer, so only the mean of many is a prediction. A state's shares are of its weight inside VASP's PAW spheres, and another division would give other shares.", "zero_of_the_shifts": "The blank only adds HfO₂ to HfO₂, which should shift nothing, yet its vacuum step lies 0.26 ± 0.05 V from that of the stack with no layer, for an unknown cause. So the zero of these shifts is unsure by about that much, and those from the blank were mostly more negative than the measured ones.", "threshold_shift_of_all_cells_V": {"mean": -0.31, "standard_error": 0.082, "cells": 125, "mean_from_the_stack_with_no_layer": -0.051}, "r2SCAN": {"vacuum_step_hafnia_less_silica_eV": -0.836, "slab_gap_eV": 4.42, "highest_filled_state_shares": {"O": 0.95, "Si": 0.01, "Hf": 0.0, "Yb": 0.04, "Be": 0.0}, "lowest_empty_state_shares": {"O": 0.15, "Si": 0.0, "Hf": 0.85, "Yb": 0.0, "Be": 0.0}, "threshold_shift_V": -0.546, "largest_force_left_eV_per_angstrom": 0.082, "dopants": {"Be": {"effective_coordination_number": 3.44, "oxygen_bond_angstrom": 1.595, "share_of_its_oxygens_on_Si": 0.57, "share_of_its_oxygens_on_Hf": 0.71}, "Yb": {"effective_coordination_number": 4.39, "oxygen_bond_angstrom": 2.142, "share_of_its_oxygens_on_Si": 0.78, "share_of_its_oxygens_on_Hf": 0.37}}, "Si_O_Si_bridges": 36, "oxygens_on_one_Si": 24, "O_O_bonds": 0}, "structure_from_the_learned_potentials": {"cell_angstrom": [10.5, 10.5, 29.0], "elements": "O O O O O O O O Si O Si O O O Si O Si O O Si O Si O O Si Si Si O O O Si O O O Si O Si O O O Si O O O O O O O O Si Si Si Si O Si O O O O Si O O Si O Si O Si O O O Si Si Hf O O Hf Hf O O O O Hf O O O O O Hf O Hf O O O O Hf O O Hf O Hf O Hf O O O O O O Hf O O O O Hf Hf Hf O Hf O O Hf O O O Hf O Hf O O O Hf Hf O O Hf O Hf O O O Hf O Hf O Yb O Be O O O Yb O Yb O O O Yb O O Yb O Be Yb", "tags": "0010101011011011001010000001111001010101011010001010001011110011101010112121222212122121111211212112121222112222121121221121221221221121111212111111111111111111111", "positions_angstrom": [[5.346, 7.885, 5.647], [6.791, 5.822, 6.048], [0.434, 0.335, 11.406], [0.037, 2.566, 6.863], [8.638, 1.005, 12.667], [3.437, 4.273, 8.282], [3.239, 5.966, 11.476], [1.665, 0.792, 5.895], [4.824, 9.848, 16.565], [6.116, 0.364, 10.248], [1.586, 2.216, 6.657], [7.225, 4.75, 10.032], [3.604, 4.381, 13.628], [2.336, 8.826, 7.394], [7.275, 10.047, 9.533], [1.646, 3.376, 10.095], [7.77, 0.373, 6.496], [4.191, 5.452, 6.024], [9.879, 4.833, 9.946], [1.474, 7.513, 7.87], [5.656, 5.307, 12.042], [8.383, 5.905, 6.317], [7.542, 0.557, 8.092], [5.347, 9.317, 7.844], [9.937, 8.491, 6.107], [5.214, 8.133, 8.958], [2.143, 9.734, 6.032], [0.276, 4.16, 12.339], [5.481, 2.475, 14.312], [4.147, 8.067, 10.104], [2.42, 1.005, 15.384], [5.153, 6.782, 8.043], [8.458, 3.424, 8.183], [4.481, 5.979, 17.963], [2.932, 2.97, 9.097], [2.81, 2.664, 15.208], [5.375, 6.476, 6.446], [0.346, 4.333, 16.196], [8.534, 5.994, 7.942], [4.527, 8.215, 16.533], [9.028, 3.075, 6.685], [9.681, 9.515, 17.767], [1.021, 0.85, 16.158], [8.937, 9.77, 6.197], [2.192, 8.278, 11.798], [9.098, 7.178, 5.571], [3.725, 9.862, 5.592], [1.899, 6.135, 7.09], [8.69, 10.306, 10.257], [8.52, 4.809, 9.053], [9.453, 0.853, 11.287], [2.922, 4.879, 6.851], [5.168, 9.394, 6.215], [10.449, 7.977, 7.562], [8.366, 2.536, 16.571], [0.84, 8.941, 5.328], [6.781, 8.467, 9.511], [9.619, 2.391, 10.632], [8.204, 3.835, 15.57], [0.183, 3.616, 10.743], [6.382, 10.398, 5.782], [2.355, 1.893, 8.044], [2.796, 7.356, 10.705], [4.206, 2.463, 9.864], [4.289, 3.354, 14.811], [8.192, 1.866, 5.988], [6.917, 4.436, 11.634], [2.261, 3.598, 6.06], [1.792, 7.164, 9.421], [8.988, 4.465, 5.833], [0.411, 7.132, 14.699], [4.251, 5.697, 12.733], [3.949, 2.419, 23.246], [7.237, 8.904, 17.891], [2.66, 4.172, 23.616], [5.65, 7.653, 18.342], [1.284, 4.171, 22.147], [0.162, 9.421, 21.85], [7.941, 5.914, 21.656], [7.936, 9.416, 21.655], [4.1, 4.234, 19.67], [3.946, 9.419, 23.247], [9.603, 5.869, 18.03], [5.415, 5.92, 21.849], [5.1, 7.669, 23.668], [9.379, 4.061, 19.668], [2.688, 9.419, 21.664], [8.784, 5.812, 16.142], [0.073, 8.48, 13.97], [0.477, 4.167, 18.22], [4.51, 6.774, 13.863], [7.906, 7.668, 23.608], [6.776, 0.704, 19.866], [8.293, 1.258, 15.615], [1.283, 7.672, 22.148], [2.436, 0.474, 13.906], [2.655, 0.669, 23.618], [3.034, 9.508, 19.618], [1.578, 7.656, 20.015], [3.952, 5.919, 23.244], [9.365, 0.727, 19.594], [6.535, 4.171, 22.142], [6.147, 10.146, 15.76], [10.346, 7.672, 23.672], [5.102, 4.17, 23.669], [2.658, 7.672, 23.62], [6.794, 4.166, 19.933], [1.605, 4.28, 20.01], [9.194, 9.419, 23.239], [2.692, 5.923, 21.663], [0.164, 2.422, 21.85], [5.41, 9.421, 21.852], [7.829, 7.339, 15.55], [9.196, 2.42, 23.24], [5.52, 4.118, 18.182], [0.514, 0.64, 18.118], [5.098, 0.67, 23.671], [3.086, 2.424, 19.614], [7.904, 0.672, 23.604], [10.345, 0.67, 23.668], [0.386, 7.724, 18.277], [4.786, 2.216, 18.4], [7.907, 4.173, 23.617], [6.822, 7.548, 20.02], [6.528, 0.671, 22.139], [7.938, 2.428, 21.656], [8.286, 9.454, 19.49], [0.167, 5.922, 21.855], [10.349, 4.169, 23.67], [1.565, 0.625, 19.946], [1.281, 0.671, 22.146], [9.196, 5.918, 23.242], [9.606, 2.406, 17.67], [7.037, 5.825, 17.849], [6.53, 7.671, 22.138], [4.07, 0.676, 20.139], [2.98, 5.974, 19.558], [4.122, 7.763, 19.69], [1.723, 9.354, 18.06], [2.69, 2.417, 21.665], [8.215, 5.855, 19.559], [5.412, 2.421, 21.851], [8.204, 2.397, 19.544], [1.686, 2.481, 18.162], [7.498, 2.336, 13.753], [1.707, 5.996, 17.994], [5.295, 0.792, 19.121], [7.203, 2.774, 17.724], [6.616, 2.857, 11.661], [4.884, 9.881, 18.254], [1.33, 4.27, 14.393], [1.865, 6.366, 14.725], [8.085, 9.405, 15.998], [10.426, 7.283, 16.238], [4.659, 4.326, 16.08], [9.952, 5.837, 14.159], [1.283, 9.716, 12.818], [8.13, 4.586, 12.681], [3.609, 0.341, 16.254], [6.191, 2.267, 9.702], [9.372, 7.717, 19.676], [9.553, 5.01, 12.895], [3.801, 6.402, 15.765]]}, "structure_after_r2SCAN": {"cell_angstrom": [10.5, 10.5, 29.0], "elements": "O O O O O O O O Si O Si O O O Si O Si O O Si O Si O O Si Si Si O O O Si O O O Si O Si O O O Si O O O O O O O O Si Si Si Si O Si O O O O Si O O Si O Si O Si O O O Si Si Hf O O Hf Hf O O O O Hf O O O O O Hf O Hf O O O O Hf O O Hf O Hf O Hf O O O O O O Hf O O O O Hf Hf Hf O Hf O O Hf O O O Hf O Hf O O O Hf Hf O O Hf O Hf O O O Hf O Hf O Yb O Be O O O Yb O Yb O O O Yb O O Yb O Be Yb", "tags": "0010101011011011001010000001111001010101011010001010001011110011101010112121222212122121111211212112121222112222121121221121221221221121111212111111111111111111111", "positions_angstrom": [[5.346, 7.885, 5.647], [6.791, 5.822, 6.048], [0.548, 0.45, 11.155], [0.037, 2.566, 6.863], [8.784, 1.006, 12.562], [3.437, 4.273, 8.282], [3.264, 6.04, 11.474], [1.665, 0.792, 5.895], [5.027, 9.952, 16.269], [6.193, 0.383, 10.291], [1.586, 2.216, 6.657], [7.215, 4.777, 9.998], [3.722, 4.474, 13.557], [2.336, 8.826, 7.394], [7.301, 10.04, 9.528], [1.646, 3.39, 10.062], [7.77, 0.373, 6.496], [4.191, 5.452, 6.024], [9.891, 4.86, 9.916], [1.474, 7.513, 7.87], [5.709, 5.42, 11.994], [8.383, 5.905, 6.317], [7.542, 0.557, 8.092], [5.347, 9.317, 7.844], [9.937, 8.491, 6.107], [5.214, 8.133, 8.958], [2.143, 9.734, 6.032], [0.29, 4.139, 12.272], [5.626, 2.596, 14.292], [4.136, 8.115, 10.09], [2.577, 1.167, 15.155], [5.153, 6.782, 8.043], [8.458, 3.424, 8.183], [4.789, 6.141, 17.82], [2.932, 2.97, 9.097], [2.961, 2.812, 15.158], [5.375, 6.476, 6.446], [0.535, 4.469, 15.99], [8.534, 5.994, 7.942], [4.712, 8.324, 16.339], [9.028, 3.075, 6.685], [9.912, 9.633, 17.544], [1.192, 0.943, 15.94], [8.937, 9.77, 6.197], [2.17, 8.338, 11.786], [9.098, 7.178, 5.571], [3.725, 9.862, 5.592], [1.899, 6.135, 7.09], [8.754, 10.267, 10.186], [8.52, 4.809, 9.053], [9.525, 0.867, 11.139], [2.922, 4.879, 6.851], [5.168, 9.394, 6.215], [10.449, 7.977, 7.562], [8.586, 2.664, 16.368], [0.84, 8.941, 5.328], [6.783, 8.468, 9.5], [9.586, 2.423, 10.516], [8.429, 3.941, 15.351], [0.18, 3.621, 10.686], [6.382, 10.398, 5.782], [2.355, 1.893, 8.044], [2.788, 7.412, 10.7], [4.207, 2.444, 9.855], [4.427, 3.487, 14.751], [8.192, 1.866, 5.988], [6.927, 4.496, 11.605], [2.261, 3.598, 6.06], [1.79, 7.18, 9.422], [8.988, 4.465, 5.833], [0.504, 7.263, 14.484], [4.318, 5.824, 12.706], [4.176, 2.565, 22.974], [7.462, 9.054, 17.634], [2.887, 4.318, 23.344], [5.868, 7.845, 18.113], [1.511, 4.317, 21.874], [0.388, 9.567, 21.577], [8.168, 6.06, 21.383], [8.163, 9.562, 21.382], [4.307, 4.366, 19.429], [4.173, 9.565, 22.974], [9.9, 5.997, 17.858], [5.642, 6.066, 21.576], [5.327, 7.815, 23.395], [9.596, 4.176, 19.431], [2.915, 9.565, 21.391], [8.927, 5.926, 15.997], [0.122, 8.663, 13.854], [0.69, 4.286, 17.985], [4.57, 6.891, 13.838], [8.133, 7.814, 23.335], [6.987, 0.853, 19.609], [8.48, 1.359, 15.45], [1.51, 7.818, 21.876], [2.504, 0.821, 13.616], [2.882, 0.815, 23.345], [3.258, 9.669, 19.364], [1.796, 7.766, 19.749], [4.178, 6.065, 22.972], [9.579, 0.857, 19.345], [6.762, 4.317, 21.869], [6.358, 10.2, 15.452], [10.573, 7.818, 23.399], [5.329, 4.316, 23.396], [2.885, 7.818, 23.347], [7.018, 4.313, 19.702], [1.823, 4.477, 19.727], [9.421, 9.565, 22.966], [2.918, 6.069, 21.39], [0.391, 2.567, 21.578], [5.637, 9.567, 21.579], [8.008, 7.431, 15.344], [9.423, 2.566, 22.967], [5.751, 4.251, 17.981], [0.725, 0.761, 17.897], [5.324, 0.816, 23.398], [3.315, 2.564, 19.357], [8.131, 0.818, 23.331], [10.572, 0.816, 23.395], [0.604, 7.864, 18.026], [4.994, 2.366, 18.136], [8.134, 4.318, 23.344], [7.049, 7.695, 19.759], [6.754, 0.817, 21.866], [8.165, 2.574, 21.383], [8.514, 9.582, 19.228], [0.394, 6.068, 21.582], [10.576, 4.315, 23.397], [1.785, 0.759, 19.705], [1.508, 0.817, 21.874], [9.423, 6.064, 22.969], [9.834, 2.54, 17.449], [7.349, 5.901, 17.592], [6.757, 7.817, 21.865], [4.29, 0.822, 19.87], [3.224, 6.134, 19.304], [4.342, 7.952, 19.446], [1.945, 9.496, 17.825], [2.916, 2.563, 21.392], [8.469, 5.983, 19.322], [5.639, 2.567, 21.578], [8.429, 2.522, 19.312], [1.894, 2.6, 17.943], [7.596, 2.354, 13.624], [2.059, 6.186, 17.647], [5.516, 0.946, 18.846], [7.426, 2.916, 17.516], [6.609, 2.917, 11.646], [5.101, 10.054, 17.96], [1.478, 4.391, 14.181], [1.96, 6.512, 14.484], [8.318, 9.493, 15.724], [10.574, 7.394, 16.047], [4.801, 4.493, 15.979], [10.051, 5.973, 13.962], [1.342, 9.921, 12.685], [8.184, 4.61, 12.594], [3.785, 0.383, 15.886], [6.195, 2.273, 9.7], [9.589, 7.86, 19.423], [9.599, 5.047, 12.82], [3.81, 6.528, 15.749]]}, "run_times": ["melt and quench of 2 cells with the learned potential PET-MAD, 64 runs (163 atoms): 3,358 to 9,322 s each on 4 vCPUs (AMD EPYC).", "r²SCAN relaxation in VASP, 128 runs (163 atoms): 1,114 to 22,033 s each on 16 vCPUs (AMD EPYC, Intel Xeon).", "HSE06 single point in VASP, 4 runs (163 atoms): 1,211 to 2,397 s each on 16 vCPUs (AMD EPYC, Intel Xeon)."]}